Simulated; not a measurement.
{"formula": "HgGa2Se4", "space_group": "I-4", "property": "lattice thermal conductivity", "of": {"temperature_K": 300}, "method": {"name": "the phonons' Boltzmann equation with three-phonon, four-phonon and isotope scattering, and wave-like tunnelling between branches, on forces from r²SCAN+rVV10", "program": "The DFT code, phono3py 4.13 and FourPhonon 1.3, with our own scripts for the force constants", "known_error": "In our test of r²SCAN near 300 K on 44 crystals that are bonded in three dimensions, it lay typically 13% above single crystals' measured values and 50% above polycrystals', and one in ten was off by a factor of 2."}, "notes": ["The crystal is taken as perfectly ordered, and any mixing of its elements on one kind of site, as in a solid solution, would usually lower the conductivity, and greatly if their masses differ widely.", "The conductivity is a mean over directions, for the perfect lattice as it is at 0 K, whether or not that survives to this temperature.", "The force constants were fitted to the forces in 206 randomly displaced supercells, with Born charges found by perturbation theory with r²SCAN.", "The strongest bonds set the cubic forces' share, which says little of a loosely held atom.", "The carriers' medians are weighted by the heat that each mode carries, and that of the free path needn't be the product of the other two. These medians follow whichever modes still carry the heat, so more scattering can raise them.", "Branches are counted from the lowest at each wavevector.", "The phonons' mesh has 1,694 wavevectors, and a listed mode's share of the heat is that of all its equivalent wavevectors together. The modes nearest Γ also stand for the longer waves that the mesh misses, so their shares, and those of the lowest frequencies, depend on the mesh.", "Tunnelling between branches is in the conductivity, and is left out of the shares of the heat and of the medians.", "An element's sites are numbered in the order in which the structure lists them.", "Wavevectors q are in the reciprocal axes of the conventional cell.", "The values leave out spin–orbit coupling.", "The remaining notes are on the crystal's structure and ground state.", "The gap in r²SCAN+rVV10 is typically 20 to 30% too narrow, by our tests.", "With spin–orbit coupling a gap in r²SCAN+rVV10 is usually too narrow, so it needn't be nearer the real one than the gap without."], "structure": {"cell": {"a": 5.756, "c": 10.782}, "sites": [["Hg", "2a", 0, 0, 0], ["Ga", "2b", 0, 0, 0.5], ["Ga", "2c", 0, 0.5, 0.25], ["Se", "8g", 0.2227, 0.24, 0.64]], "relaxed_in": "r²SCAN+rVV10", "starting_structure": "a calculated one from the Materials Project"}, "values": {"conductivity_W_per_m_K": 2.1, "conductivity_by_axis_W_per_m_K": {"a": 2.1, "b": 2.1, "c": 2.1}, "isotopically_pure_conductivity_W_per_m_K": 2.2, "conductivity_in_100_nm_grains_W_per_m_K": 1.1, "frequency_below_which_heat_is_carried_in_100_nm_grains_cm-1": {"50%": 34, "90%": 87}, "percent_of_heat_by_the_lowest_three_branches_in_100_nm_grains": 66, "lattice_thermal_diffusivity_mm2_per_s": 1.4, "isochoric_heat_capacity_MJ_per_m3_K": 1.54, "heat_carriers": {"median_free_path_nm": 94, "median_speed_km_per_s": 1.7, "median_lifetime_ps": 42, "percent_of_heat_capacity_that_carries_half_the_heat": 0.31}, "frequency_below_which_heat_is_carried_cm-1": {"50%": 22, "90%": 69}, "percent_of_heat_by_frequency_cm-1": {"0 to 10": 13, "10 to 20": 34, "20 to 30": 19, "30 to 40": 13, "40 to 50": 3, "50 to 60": 4, "60 to 70": 5, "70 to 80": 3, "80 to 90": 2, "over 90": 5}, "percent_of_heat_by_branch": {"1": 30, "2": 25, "3": 27, "4": 3, "5": 2, "6": 7, "7 to 21": 6}, "modes_that_carry_the_most_heat": [{"branch": 3, "at": "q = (1/11, 0, 0)", "equivalent_wavevectors": 4, "frequency_cm-1": 16, "speed_km_per_s": 3.0, "lifetime_ps": 140, "percent_of_heat": 6.6}, {"branch": 1, "at": "q = (1/11, 0, 0)", "equivalent_wavevectors": 4, "frequency_cm-1": 10, "speed_km_per_s": 1.9, "lifetime_ps": 290, "percent_of_heat": 5.5}, {"branch": 3, "at": "q = (0, 0, 1/7)", "equivalent_wavevectors": 2, "frequency_cm-1": 14, "speed_km_per_s": 3.0, "lifetime_ps": 290, "percent_of_heat": 5.5}, {"branch": 2, "at": "q = (1/11, 0, 0)", "equivalent_wavevectors": 4, "frequency_cm-1": 12, "speed_km_per_s": 2.1, "lifetime_ps": 170, "percent_of_heat": 3.9}, {"branch": 1, "at": "q = (1/11, 0, 1/7)", "equivalent_wavevectors": 8, "frequency_cm-1": 9, "speed_km_per_s": 1.4, "lifetime_ps": 210, "percent_of_heat": 3.7}, {"branch": 3, "at": "q = (1/11, 0, 1/7)", "equivalent_wavevectors": 8, "frequency_cm-1": 23, "speed_km_per_s": 3.1, "lifetime_ps": 42, "percent_of_heat": 3.5}, {"branch": 2, "at": "q = (1/11, 0, 1/7)", "equivalent_wavevectors": 8, "frequency_cm-1": 16, "speed_km_per_s": 2.1, "lifetime_ps": 85, "percent_of_heat": 3.3}, {"branch": 3, "at": "q = (1/11, 1/11, 0)", "equivalent_wavevectors": 4, "frequency_cm-1": 24, "speed_km_per_s": 3.0, "lifetime_ps": 65, "percent_of_heat": 2.5}], "heat_capacity_weighted_anharmonic_linewidth_percent_of_frequency": 1.7, "cubic_forces_at_classical_thermal_displacements_percent_of_harmonic": 20, "four_phonon_percent_of_heat_carrying_phonons_scattering": 15, "tunnelling_percent_of_conductivity": 3}, "ground_state": {"method": "r²SCAN+rVV10", "program": "dft", "energy_above_hull_meV_per_atom": 0, "magnetic_order": "none"}, "notes_on_the_results": {"notes": ["The conductivity would be 18% higher without four-phonon scattering, and unchanged in the relaxation-time approximation.", "Our own correction for the longest sound waves, which phono3py's mesh samples poorly, gives 17% of the conductivity.", "The grains' walls are taken to scatter every phonon. The conductivity in grains includes 0.06 W/(m K) of tunnelling, which was calculated again with the walls' scattering added to the modes' widths.", "By the fitted force constants, the lowest optical mode at Γ is 49 cm⁻¹, moving the atoms mostly perpendicular to c, with 49% of its kinetic energy on Hg, 38% on Se and 13% on Ga (12% on Ga2); and the lowest mode of the waves that double the cell, at q = (1/2, 0, 1/2), is 32 cm⁻¹, with 63% of its kinetic energy on Hg, 26% on Se and 11% on Ga. Under 40 cm⁻¹ the fit can be off by tens of cm⁻¹, and can hide a weak instability. A mode can be low because its atoms are heavy, so these shares needn't show which atom is held most loosely.", "A separate calculation of its harmonic spectrum, by frozen waves, found no imaginary mode at its own wavevectors."]}, "run_times": {"this_property": ["Drawing of randomly displaced supercells: 2 s on 4 vCPUs (AMD EPYC).", "r²SCAN+rVV10 single point, 140 runs: from 6 s (35 atoms, 6 k-points) to 20 s (35 atoms, 16 k-points) on 16 vCPUs (AMD EPYC), summing to 26 min.", "r²SCAN+rVV10 single point, 70 runs: from 15 s (21 atoms, 9 k-points) to 34 s (28 atoms, 9 k-points) on 4 vCPUs (AMD EPYC), summing to 25 min.", "r²SCAN DFPT permittivity and Born charges with their ground state (7 atoms, 128 k-points, further k-points of its own for the field's response): 26 s on 16 vCPUs (AMD EPYC).", "phono3py and FourPhonon, phonon Boltzmann transport with three-phonon scattering and randomly sampled four-phonon processes, after a fit of force constants to given forces (7 atoms, 1,694 three-phonon q-points): 5.8 min on 16 vCPUs (AMD EPYC).", "Together these used 10 vCPU-hours."]}}